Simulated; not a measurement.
{"series": "4 layers of H-MoTe₂, stacked as AbA BcB CaC AbA", "what_changes": "the density of added electrons", "about": "These values are gathered from the members' own records, and the series may have further members that aren't given here. A pair of members is compared in the methods that have both. The methods disagree on it if two put it in opposite orders, each by more than any stated margin, and it's otherwise too close to tell if one is within that margin. Signs are counted likewise. A percentage is null where the mean size is within the margin. Agreement between methods doesn't show that they're right.", "quantities": [{"quantity": "the potential's step in the stack, in mV", "methods_and_checks": ["Plane-wave PAW DFT in VASP, for free-standing layers with static nuclei, each in its method's own structure. Each layer's type of structure is assumed, and it may never have been made in that form. A stacking's letters are its planes' sites from the bottom, with capitals for the anions and a space between layers. A step is the electrostatic potential in the vacuum above less that below. With carriers, r²SCAN+rVV10's steps are 38% off those measured in bilayers over one gate, and mostly too high. The atoms are held."], "members": [{"member": "−3×10¹³ electrons/cm²", "r²SCAN+rVV10": -17.6, "rev-vdW-DF2": -31.5, "rev-vdW-DF2 with spin–orbit coupling": -24.1, "LDA": -68.0}, {"member": "−1×10¹³ electrons/cm²", "r²SCAN+rVV10": -65.0, "rev-vdW-DF2": -90.9, "rev-vdW-DF2 with spin–orbit coupling": -70.7, "LDA": -132.4}, {"member": "−0.3×10¹³ electrons/cm²", "r²SCAN+rVV10": -122.4, "rev-vdW-DF2": -145.0, "rev-vdW-DF2 with spin–orbit coupling": -135.6, "LDA": -182.4}, {"member": "0×10¹³ electrons/cm²", "r²SCAN+rVV10": -157.7, "rev-vdW-DF2": -175.9, "rev-vdW-DF2 with spin–orbit coupling": -178.5, "LDA": -209.1}, {"member": "+0.3×10¹³ electrons/cm²", "r²SCAN+rVV10": -128.6, "rev-vdW-DF2": -156.6, "rev-vdW-DF2 with spin–orbit coupling": -158.9, "LDA": -191.1}, {"member": "+1×10¹³ electrons/cm²", "r²SCAN+rVV10": -77.8, "rev-vdW-DF2": -117.9, "rev-vdW-DF2 with spin–orbit coupling": -119.6, "LDA": -153.6}, {"member": "+3×10¹³ electrons/cm²", "r²SCAN+rVV10": -25.1, "rev-vdW-DF2": -48.2, "rev-vdW-DF2 with spin–orbit coupling": -49.1, "LDA": -77.5}], "agreement": {"margin": 0.5, "all methods": {"on_each_member's_sign": {"agree": 7, "disagree": 0}, "on_each_pair's_order": {"agree": 21, "disagree": 0}}, "rev-vdW-DF2 against r²SCAN+rVV10": {"on_each_member's_sign": {"agree": 7, "disagree": 0}, "on_each_pair's_order": {"agree": 21, "disagree": 0}, "mean_difference": -24.5, "mean_absolute_difference_as_percent_of_the_mean_size": 28.9, "mean_absolute_difference_in_changes_between_members_as_percent_of_their_mean_size": 14.8}, "rev-vdW-DF2 with spin–orbit coupling against r²SCAN+rVV10": {"on_each_member's_sign": {"agree": 7, "disagree": 0}, "on_each_pair's_order": {"agree": 21, "disagree": 0}, "mean_difference": -20.3, "mean_absolute_difference_as_percent_of_the_mean_size": 23.9, "mean_absolute_difference_in_changes_between_members_as_percent_of_their_mean_size": 24.3}, "LDA against r²SCAN+rVV10": {"on_each_member's_sign": {"agree": 7, "disagree": 0}, "on_each_pair's_order": {"agree": 21, "disagree": 0}, "mean_difference": -60.0, "mean_absolute_difference_as_percent_of_the_mean_size": 70.7, "mean_absolute_difference_in_changes_between_members_as_percent_of_their_mean_size": 17.3}}}]}